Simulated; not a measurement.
{"formula": "CdSe", "space_group": "F-43m", "property": "relaxed structure and ground state", "method": {"name": "r²SCAN+D4", "program": "dft", "in_general": "The crystal is relaxed with density functional theory in a plane-wave PAW code, using r²SCAN+D4, with spin. That is r²SCAN, a meta-GGA functional, with the D4 correction for dispersion forces. DFT starts from a learned potential's guess (PET-MAD or PET-OMat) where that lies near the starting structure, and from the starting structure too where the guess goes far. A few collinear magnetic orders are tried wherever a moment survives, and the relaxation keeps the starting symmetry unless such an order lowers it. All this is at 0 K, for perfectly ordered crystals, without zero-point energy, spin–orbit coupling or a Hubbard U. D4 adds an attraction between pairs of atoms, whose strength goes by their elements, their numbers of neighbours and their estimated charges, and a term for triples. For many elements the pairs' strength can change abruptly with the number of neighbours, which put steps of up to 40 meV per atom in the energies of their measured crystals as we scaled the cells. Such steps turned up with Be, Na, Mg, K, Ca, Cr, Mn, Fe, Co, Ni, Rb, Sr, Tc, Ru, Pd, In, Sn, Cs, Ba, Eu, Re, Os, Tl and Pb, though seldom with some of them. Smaller ones, of up to about 7 meV per atom, also turned up with some of the other elements, most often Mo and W."}, "structure": {"cell": {"a": 6.111}, "sites": [["Cd", "4a", 0, 0, 0], ["Se", "4c", 0.25, 0.25, 0.25]], "relaxed_in": "r²SCAN+D4", "starting_structure": "a calculated one from the Materials Project", "before_relaxation": {"space_group": "F-43m", "cell": {"a": 6.141}, "sites": [["Cd", "4a", 0, 0, 0], ["Se", "4c", 0.25, 0.25, 0.25]]}}, "values": {"volume_Å3_per_atom": 28.52, "density_g_per_cm3": 5.57, "formation_energy_eV_per_atom": -0.749, "band_gap_eV": 1.06, "least_direct_gap_eV": 1.06, "magnetic_order": "none"}, "notes_on_the_results": {"notes": ["Relaxed CdSe: space group F-43m, 2 atoms in the primitive cell, 28.52 Å³ per atom, 5.57 g/cm³", "Neighbours: Cd has 4 Se at 2.65 Å [CdSe₄ tetrahedron]. Se has 4 Cd at 2.65 Å.", "Formation energy: −0.749 eV per atom, from hcp Cd (space group P6_3/mmc) and trigonal Se (space group P3_121).", "Magnetism: no moments survive from a start with parallel spins.", "Band gap (r²SCAN+D4): 1.06 eV, direct, at Γ."]}, "run_times": {"this_calculation": ["r²SCAN+D4 single point, 2 runs (2 atoms): 4 s (9×9×9 k-mesh) and 5 s (6×6×6 k-mesh, spin-polarised) on 4 vCPUs (AMD EPYC).", "r²SCAN+D4 relaxation (2 atoms, 6×6×6 k-mesh, 4 steps): 5 s on 4 vCPUs (AMD EPYC).", "r²SCAN+D4 single point with band energies, 2 runs (2 atoms, 6×6×6 k-mesh): 3 s (bands at 2 k-points) and 4 s (bands at 45 k-points) on 4 vCPUs (AMD EPYC).", "Together these used 84 vCPU-seconds."]}}